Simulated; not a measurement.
{"formula": "Li6O(PO4)Cl", "space_group": "F-43m", "property": "Seebeck coefficient against doping and temperature", "of": {"carriers": "electrons"}, "method": {"name": "Boltzmann equation at a constant relaxation time, on r²SCAN's bands with spin–orbit coupling", "program": "The DFT code and BoltzTraP2 26.3.1", "known_error": "In our only tests with gaps over 1 eV in r²SCAN, on three oxides and TiCoSb, whose gaps reach 2.2 eV, it fell short of all 14 measured coefficients, typically by a third."}, "notes": ["BoltzTraP2 interpolated the bands from 32 k-points that symmetry leaves distinct, and misses further points near the edges by about 1 meV.", "Each mass is that of one parabolic band with as many electrons and the same conductivity or Seebeck coefficient.", "While one sign of carrier conducts, the coefficient depends on how the relaxation time changes with energy, and not on its length. The second set of values has scattering in proportion to the density of states, which in doped crystals missed measurements by more, nearly always falling short, and sometimes had the wrong sign.", "The highest power factor is sought among the dopings of 10¹⁷ to 10²¹ per cm³ that give the coefficient the carriers' own sign, and leave the Fermi level within 0.5 eV of the gap.", "Doping only moves the Fermi level in the static crystal's bands, which is crude at 10²¹ per cm³. Phonon drag and polarons are left out, and whether the crystal can be so doped or so heated isn't calculated.", "The remaining notes are on the crystal's structure and ground state.", "The gap in r²SCAN is typically 20 to 30% too narrow, by our tests."], "caution": "Some of these results are doubtful; see the notes after them.", "structure": {"cell": {"a": 8.207}, "sites": [["Li", "24f", 0.2334, 0, 0], ["P", "4c", 0.25, 0.25, 0.25], ["O", "4a", 0, 0, 0], ["O", "16e", 0.3586, 0.3586, 0.3586], ["Cl", "4d", 0.75, 0.75, 0.75]], "relaxed_in": "r²SCAN", "starting_structure": "a calculated one from the Materials Project"}, "values": {"net_doping_per_cm3": [1e+18, 1e+19, 1e+20, 1e+21], "seebeck_coefficient_microvolt_per_K": {"300 K": [-424, -232, -79, null], "600 K": [-514, -318, -140, null], "900 K": [-568, -370, -184, null]}, "seebeck_coefficient_with_scattering_by_density_of_states_microvolt_per_K": {"300 K": [-374, -187, -52, null], "600 K": [-465, -270, -101, null], "900 K": [-517, -321, -139, null]}, "conductivity_over_relaxation_time_1e18_per_ohm_m_s": {"300 K": [0.048, 0.47, 4.6, null], "600 K": [0.046, 0.46, 4.5, null], "900 K": [0.045, 0.45, 4.4, null]}, "fermi_level_above_the_conduction_band_bottom_eV": {"300 K": [-0.06, 0.0, 0.13, null], "600 K": [-0.18, -0.06, 0.11, null], "900 K": [-0.32, -0.14, 0.08, null]}, "conductivity_mass_in_electron_masses": {"300 K": [0.59, 0.6, 0.62, null], "600 K": [0.61, 0.61, 0.63, null], "900 K": [0.63, 0.63, 0.64, null]}, "seebeck_mass_in_electron_masses": {"300 K": [0.58, 0.58, 0.59, null], "600 K": [0.59, 0.59, 0.59, null], "900 K": [0.59, 0.59, 0.6, null]}, "highest_power_factor_over_relaxation_time_1e10_W_per_m_K2_s": {"300 K": 3.2, "600 K": 8.7, "900 K": 16}, "doping_at_that_power_factor_per_cm3": {"300 K": 4e+19, "600 K": 1e+20, "900 K": 2e+20}, "seebeck_coefficient_at_that_power_factor_microvolt_per_K": {"300 K": -130, "600 K": -134, "900 K": -138}, "gap_of_these_bands_eV": 6.3}, "ground_state": {"method": "r²SCAN", "program": "dft", "energy_above_hull_meV_per_atom": 5, "magnetic_order": "none"}, "notes_on_the_results": {"notes": ["The bands have a gap of 6.30 eV, against a gap of 6.31 eV without spin–orbit coupling.", "Within 0.3 eV of their bottom, the conduction bands have minima at Γ (one valley).", "A null Seebeck coefficient at one doping is where the Fermi level would lie over 0.5 eV beyond the gap, which wasn't calculated."]}, "run_times": {"this_property": ["r²SCAN+SOC single point with band energies, 2 runs (13 atoms, 4×4×4 k-mesh): 6 s (bands at 20 k-points) and 13 s (bands at 34 k-points) on 16 vCPUs (AMD EPYC).", "r²SCAN+SOC single point with band energies (13 atoms, 4×4×4 k-mesh, bands at 2 k-points): 8 s on 4 vCPUs (AMD EPYC).", "BoltzTraP2, band interpolation and Boltzmann transport (13 atoms, 16 bands, 32 irreducible k-points): 8 s on 4 vCPUs (AMD EPYC).", "BoltzTraP2, band interpolation and search for valleys (13 atoms, 16 bands, 32 irreducible k-points): 4 s on 4 vCPUs (AMD EPYC).", "Together these used 6.4 vCPU-minutes."]}}